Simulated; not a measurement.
{"material": "HfO2 with La on 6.25% of the cation sites and Mo on 3.12% of the cation sites, stress-free", "wanted": "its permittivity, stiffness and piezoelectric constants", "series": ["Fluorite oxides with 2 La on cation sites and 1 Mo on cation sites, in a cell of 32 formula units, stress-free: the host changes", "HfO2 with 2 X on cation sites and 1 Mo on cation sites, in a cell of 32 formula units, stress-free: the element X changes", "HfO2 with 2n La on cation sites and n Mo on cation sites, in a cell of 32 formula units, stress-free: the number n changes"], "method": "Plane-wave PAW DFT in our DFT code, at 0 K, in a neutral periodic cell of 32 formula units, Hf29La2MoO64, with a smooth cutoff centred at 570 eV (510 in HSE06). Structures were searched with the learned potential PET-MAD, and relaxed on the forces of r²SCAN+rVV10. The cations are in one fixed quasi-random arrangement. The search for the tetragonal phase leans against forms in which Hf and Zr lose their eighth bond, so such a form can lie lower. The cell's edges are relaxed and its angles held, but for the monoclinic one. Values in r²SCAN, PBEsol, LDA and HSE06 are each relaxed again in that functional, on its own lattice. Gaps are between the last filled and the first empty level on four k-points that include Γ, after a search for lower electronic states. Optical permittivities and Born charges are by perturbation theory, on k-points that our DFT code refines. The ions' harmonic response, the stiffness and the Berry phases are by finite differences on the k-point (¼, ¼, ¼), and in HSE06 on those four points.", "definitions": "Permittivities are relative and at fixed strain, stiffnesses are at fixed field, and piezoelectric constants are the proper ones. All are those of one domain, with no part from moving walls, hopping defects or a change of phase. Axes 1, 2 and 3 are x, y and z, which lie along or near each cell's a, b and c. In the polar phase a is the long axis, and c points along the polarisation as counted from the fluorite structure. The tetragonal phase has a cell like the fluorite's, and its fourfold axis is that of its largest shift, which is usually a. d33f is along c, with the plane across it clamped. A mean is a third of the trace. The effective polar frequency is that at which one vibration with all the Born charges' strength would give the ions' part of the permittivity. The shifts are means along axis 3, for a field or a strain along it, and linearity is tested only there. Coordinations are Hoppe's effective ones.", "known_errors": ["Mean errors of r²SCAN+rVV10 against measurements at room temperature, with marks that were set beforehand: monoclinic and polar fluorites' static permittivity, 17% on 4 values (mark 25%); bulk yttria-stabilised zirconia's static permittivity, 21% on 4 values (mark 20%) and 44% on 1 change with doping, which misses; doped tetragonal and cubic films' static permittivity, 41% on 6 values (mark 25%), which misses; yttria-stabilised zirconia's optical permittivity, 9% on 1 value (mark 10%).", "For HfO2 and its alloys alone, the sizes were off by these amounts: static permittivity −31 to +145% (8 values).", "For ZrO2 and its alloys alone, the sizes were off by these amounts: static permittivity −11 to +27% (6 values); optical permittivity +9% (1 value).", "Laboratories differ by up to about half on these permittivities. Stiffnesses, piezoelectric constants, strained films and uncompensated vacancies weren't checked against measurements.", "Against denser k-meshes, in one or two doped cells, the semilocal permittivities, stiffnesses and e33 moved by 0.2% at most, and the shears' e by under 2%, but the one k-point splits tetragonal HfO2's two equal principal values by up to 6%.", "In 16 polar cells VASP, along our DFT code's patterns of shifts, differed on average by 2.9% in the ions' part of ε33, 3.7% in e33 and 0.6% in C33.", "In 3 doped hafnias, the standard deviation between two or three quasi-random arrangements was 0 to 2% in the monoclinic phase's mean static permittivity, 1 to 5% in the polar one's, 18 to 39% in the tetragonal one's and 7 to 43% in e33.", "In 5 doped zirconias, the standard deviation between two or three quasi-random arrangements was 0 to 1% in the monoclinic phase's mean static permittivity, 1 to 10% in the polar one's, 2 to 7% in the tetragonal one's and 3 to 32% in e33."], "doubts": ["Some of these results are doubtful; see the notes after them."], "phases": {"polar orthorhombic (Pca2₁)": {"mean_static_permittivity": {"r²SCAN+rVV10": 23.8, "r²SCAN": 24.9, "PBEsol": 25.2, "LDA": 23.6, "HSE06": 23.9}, "static_permittivity_11_22_33": {"r²SCAN+rVV10": [20.5, 26.2, 24.6], "r²SCAN": [21.0, 27.8, 26.0], "PBEsol": [21.9, 28.3, 25.6], "LDA": [20.8, 26.4, 23.7], "HSE06": [20.3, 26.1, 25.2]}, "mean_optical_permittivity": {"r²SCAN+rVV10": 4.86, "r²SCAN": 4.82, "PBEsol": 5.28, "LDA": 5.32, "HSE06": 4.46}, "e33_C_per_m2": {"r²SCAN+rVV10": -1.68, "r²SCAN": -1.7, "PBEsol": -1.6, "LDA": -1.69, "HSE06": -1.62}, "e31_C_per_m2": {"r²SCAN+rVV10": -2.22, "r²SCAN": -2.86, "PBEsol": -2.13, "LDA": -1.66, "HSE06": -2.72}, "e32_C_per_m2": {"r²SCAN+rVV10": -1.65, "r²SCAN": -1.82, "PBEsol": -1.58, "LDA": -1.44, "HSE06": -1.73}, "e15_C_per_m2": {"r²SCAN+rVV10": -0.29, "r²SCAN": -0.41, "PBEsol": -0.27, "LDA": -0.18, "HSE06": -0.53}, "e24_C_per_m2": {"r²SCAN+rVV10": 0.66, "r²SCAN": 0.55, "PBEsol": 0.68, "LDA": 0.75, "HSE06": 0.38}, "d33_pm_per_V": {"r²SCAN+rVV10": -2.6, "r²SCAN": -2.1, "PBEsol": -2.4, "LDA": -3.2, "HSE06": -2.1}, "d31_pm_per_V": {"r²SCAN+rVV10": -5.1, "r²SCAN": -9.0, "PBEsol": -5.0, "LDA": -2.7, "HSE06": -10.2}, "d32_pm_per_V": {"r²SCAN+rVV10": -1.7, "r²SCAN": -1.7, "PBEsol": -1.7, "LDA": -1.5, "HSE06": -1.8}, "d15_pm_per_V": {"r²SCAN+rVV10": -3.3, "r²SCAN": -5.3, "PBEsol": -3.3, "LDA": -2.0, "HSE06": -8.8}, "d24_pm_per_V": {"r²SCAN+rVV10": 7.3, "r²SCAN": 6.3, "PBEsol": 8.2, "LDA": 8.5, "HSE06": 5.1}, "d33f_pm_per_V": {"r²SCAN+rVV10": -4.55, "r²SCAN": -4.62, "PBEsol": -4.47, "LDA": -4.6, "HSE06": -4.45}, "C11_C22_C33_GPa": {"r²SCAN+rVV10": [341, 386, 374], "r²SCAN": [290, 376, 374], "PBEsol": [329, 370, 361], "LDA": [378, 394, 373], "HSE06": [258, 367, 372]}, "C23_C13_C12_GPa": {"r²SCAN+rVV10": [129, 104, 136], "r²SCAN": [122, 85, 111], "PBEsol": [126, 104, 133], "LDA": [138, 124, 158], "HSE06": [115, 72, 93]}, "C44_C55_C66_GPa": {"r²SCAN+rVV10": [91, 85, 123], "r²SCAN": [88, 74, 115], "PBEsol": [84, 78, 115], "LDA": [90, 89, 127], "HSE06": [86, 63, 105]}, "Hill_bulk_and_shear_moduli_GPa": {"r²SCAN+rVV10": [203, 107], "r²SCAN": [183, 101], "PBEsol": [198, 100], "LDA": [220, 108], "HSE06": [165, 94]}, "gap_eV": {"r²SCAN+rVV10": 2.14, "r²SCAN": 2.19, "PBEsol": 1.88, "LDA": 1.85, "HSE06": 3.45}, "lattice_constants_A": {"r²SCAN+rVV10": [5.265, 5.062, 5.082], "r²SCAN": [5.286, 5.075, 5.098], "PBEsol": [5.26, 5.06, 5.08], "LDA": [5.209, 5.02, 5.035], "HSE06": [5.307, 5.079, 5.102]}, "what_explains_them_in_r²SCAN+rVV10": {"volume_per_cation_site_A3": 33.86, "density_g_per_cm3": 10.074, "by_element": {"La": {"coordination": 6.8, "bond_A": 2.368, "bader_charge_e": 2.15, "mean_born_charge_e": 4.34, "shift_against_O_pm_per_MV_per_cm": 1.05, "shift_against_O_pm_per_percent_of_strain": -2.31}, "Hf": {"coordination": 6.7, "bond_A": 2.132, "bader_charge_e": 2.73, "mean_born_charge_e": 5.23, "shift_against_O_pm_per_MV_per_cm": 0.8, "shift_against_O_pm_per_percent_of_strain": -1.13}, "Mo": {"coordination": 5.7, "bond_A": 1.947, "bader_charge_e": 2.84, "mean_born_charge_e": 6.23, "shift_against_O_pm_per_MV_per_cm": 0.95, "shift_against_O_pm_per_percent_of_strain": -1.42}, "O": {"coordination": 3.3, "bond_A": 2.126, "bader_charge_e": -1.35, "mean_born_charge_e": -2.6}}, "largest_shear_stress_that_the_held_shape_leaves_GPa": 0.9, "anions'_mean_polar_shift_A": 0.278, "effective_polar_frequency_per_cm": 289, "ions'_part_of_the_permittivity_33": {"linear": 19.8, "between fields of ±1 MV/cm": 19.8}, "with_the_ions_clamped": {"e33_C_per_m2": 0.62, "C33_GPa": 440}, "ions'_part_of_e33_C_per_m2": {"linear": -2.3, "between strains of ±0.5%": -2.3}}}, "tetragonal (P4₂/nmc)": {"mean_static_permittivity": {"r²SCAN+rVV10": 35.3, "r²SCAN": 37.1, "PBEsol": 37.3, "LDA": 30.9, "HSE06": 34.6}, "static_permittivity's_principal_values": {"r²SCAN+rVV10": [22.6, 36.2, 47.2], "r²SCAN": [22.6, 40.1, 48.6], "PBEsol": [24.4, 38.1, 49.5], "LDA": [27.4, 29.1, 36.0], "HSE06": [21.6, 34.1, 48.1]}, "mean_optical_permittivity": {"r²SCAN+rVV10": 4.84, "r²SCAN": 4.76, "PBEsol": 5.27, "LDA": 5.34, "HSE06": 4.43}, "Hill_bulk_and_shear_moduli_GPa": {"r²SCAN+rVV10": [207, 71]}, "gap_eV": {"r²SCAN+rVV10": 2.42, "r²SCAN": 2.63, "PBEsol": 2.15, "LDA": 2.28, "HSE06": 4.07}, "lattice_constants_A": {"r²SCAN+rVV10": [5.186, 5.11, 5.102], "r²SCAN": [5.229, 5.127, 5.115], "PBEsol": [5.176, 5.108, 5.099], "LDA": [5.089, 5.085, 5.065], "HSE06": [5.231, 5.134, 5.118]}, "share_of_Hf_and_Zr_with_eight_bonds_of_those_that_vacancies_allow": {"r²SCAN+rVV10": 0.48, "r²SCAN": 0.41, "PBEsol": 0.45, "LDA": 0.38, "HSE06": 0.38}, "what_explains_them_in_r²SCAN+rVV10": {"volume_per_cation_site_A3": 33.8, "density_g_per_cm3": 10.092, "by_element": {"La": {"coordination": 7.8, "bond_A": 2.413, "bader_charge_e": 2.15, "mean_born_charge_e": 4.28, "shift_against_O_pm_per_MV_per_cm": 2.74}, "Hf": {"coordination": 6.6, "bond_A": 2.136, "bader_charge_e": 2.74, "mean_born_charge_e": 5.27, "shift_against_O_pm_per_MV_per_cm": 1.71}, "Mo": {"coordination": 4.9, "bond_A": 1.869, "bader_charge_e": 2.84, "mean_born_charge_e": 6.3, "shift_against_O_pm_per_MV_per_cm": 0.89}, "O": {"coordination": 3.2, "bond_A": 2.129, "bader_charge_e": -1.35, "mean_born_charge_e": -2.62}}, "largest_shear_stress_that_the_held_shape_leaves_GPa": 0.6, "anions'_mean_tetragonal_shift_along_a_b_c_A": [0.26, 0.11, 0.03], "effective_polar_frequency_per_cm": 227, "ions'_part_of_the_permittivity_33": {"linear": 40.9, "between fields of ±1 MV/cm": 43.1}}}, "monoclinic (P2₁/c)": {"mean_static_permittivity": {"r²SCAN+rVV10": 19.0, "r²SCAN": 19.8, "PBEsol": 20.1, "LDA": 19.0, "HSE06": 19.7}, "static_permittivity's_principal_values": {"r²SCAN+rVV10": [15.2, 19.9, 22.0], "r²SCAN": [15.8, 20.5, 23.2], "PBEsol": [16.1, 20.8, 23.4], "LDA": [15.2, 19.8, 22.0], "HSE06": [15.8, 20.1, 23.2]}, "mean_optical_permittivity": {"r²SCAN+rVV10": 4.72, "r²SCAN": 4.66, "PBEsol": 5.11, "LDA": 5.16, "HSE06": 4.32}, "Hill_bulk_and_shear_moduli_GPa": {"r²SCAN+rVV10": [159, 90]}, "gap_eV": {"r²SCAN+rVV10": 2.12, "r²SCAN": 2.15, "PBEsol": 1.84, "LDA": 1.82, "HSE06": 3.5}, "lattice_constants_A": {"r²SCAN+rVV10": [5.285, 5.127, 5.219], "r²SCAN": [5.342, 5.154, 5.208], "PBEsol": [5.303, 5.134, 5.208], "LDA": [5.235, 5.085, 5.175], "HSE06": [5.372, 5.167, 5.185]}, "what_explains_them_in_r²SCAN+rVV10": {"angles_deg": [90.0, 90.0, 98.9], "volume_per_cation_site_A3": 34.93, "density_g_per_cm3": 9.766, "by_element": {"La": {"coordination": 6.6, "bond_A": 2.349, "bader_charge_e": 2.14, "mean_born_charge_e": 4.32, "shift_against_O_pm_per_MV_per_cm": 0.57}, "Hf": {"coordination": 6.7, "bond_A": 2.129, "bader_charge_e": 2.72, "mean_born_charge_e": 5.18, "shift_against_O_pm_per_MV_per_cm": 0.56}, "Mo": {"coordination": 5.6, "bond_A": 1.939, "bader_charge_e": 2.84, "mean_born_charge_e": 6.2, "shift_against_O_pm_per_MV_per_cm": 0.55}, "O": {"coordination": 3.3, "bond_A": 2.126, "bader_charge_e": -1.34, "mean_born_charge_e": -2.58}}, "largest_shear_stress_that_the_held_shape_leaves_GPa": 1.1, "effective_polar_frequency_per_cm": 328, "ions'_part_of_the_permittivity_33": {"linear": 15.1, "between fields of ±1 MV/cm": 15.1}}}}, "changes": {"from": "HfO2, stress-free", "the polar phase's mean static permittivity": {"r²SCAN+rVV10": 2.9, "r²SCAN": 3.3, "PBEsol": 2.9, "LDA": 2.5, "HSE06": 3.1, "methods_agree_on_the_sign": "yes"}, "the polar phase's e33, in C/m²": {"r²SCAN+rVV10": -0.28, "r²SCAN": -0.43, "PBEsol": -0.26, "LDA": -0.22, "HSE06": -0.32, "methods_agree_on_the_sign": "yes"}, "the polar phase's d33 with its plane clamped, in pm/V": {"r²SCAN+rVV10": -1.13, "r²SCAN": -1.52, "PBEsol": -1.05, "LDA": -0.96, "HSE06": -1.34, "methods_agree_on_the_sign": "yes"}, "the tetragonal phase's mean static permittivity": {"r²SCAN+rVV10": -44.3, "r²SCAN": -85.0, "PBEsol": -48.1, "LDA": -25.3, "HSE06": -46.7, "methods_agree_on_the_sign": "yes"}, "the monoclinic phase's mean static permittivity": {"r²SCAN+rVV10": 1.7, "r²SCAN": 2.2, "PBEsol": 1.9, "LDA": 1.5, "HSE06": 2.7, "methods_agree_on_the_sign": "yes"}}, "r²SCAN+rVV10_structure_of_the_polar_phase": {"cell_A": [[10.53, 0.0, 0.0], [0.0, 10.124, 0.0], [0.0, 0.0, 10.165]], "fractional_positions": {"La": "0.9930 0.9982 0.9992; 0.4946 0.5007 0.4985", "Hf": "0.9834 0.9910 0.4988; 0.0147 0.7543 0.7461; 0.0148 0.7560 0.2516; 0.9845 0.4910 0.0014; 0.9852 0.4894 0.5002; 0.0200 0.2572 0.7433; 0.0182 0.2608 0.2545; 0.7644 0.9898 0.7494; 0.7654 0.9903 0.2522; 0.7371 0.7603 0.0077; 0.7329 0.7655 0.5022; 0.7661 0.4888 0.2488; 0.7259 0.2568 0.0014; 0.7378 0.2521 0.4953; 0.4816 0.9907 0.9999; 0.4836 0.9954 0.4998; 0.5074 0.7653 0.7507; 0.5162 0.7613 0.2468; 0.4825 0.4925 0.0012; 0.5131 0.2546 0.7515; 0.5139 0.2562 0.2494; 0.2635 0.9893 0.7488; 0.2665 0.9900 0.2512; 0.2331 0.7532 0.9972; 0.2295 0.7596 0.4979; 0.2658 0.4889 0.7509; 0.2653 0.4912 0.2487; 0.2347 0.2623 0.0035; 0.2371 0.2588 0.4995", "Mo": "0.7679 0.4886 0.7522", "O": "0.8595 0.8408 0.8661; 0.8805 0.8542 0.6234; 0.8677 0.8566 0.3769; 0.8715 0.8430 0.1331; 0.9298 0.5768 0.8086; 0.8085 0.5831 0.5857; 0.9278 0.5904 0.3251; 0.8157 0.5871 0.0683; 0.8521 0.3628 0.8684; 0.8884 0.3563 0.6250; 0.8690 0.3554 0.3756; 0.8830 0.3559 0.1228; 0.9225 0.0982 0.7993; 0.8145 0.0856 0.5632; 0.9332 0.0909 0.3189; 0.8028 0.0970 0.0804; 0.6160 0.8815 0.8765; 0.6304 0.9113 0.6252; 0.6170 0.8902 0.3773; 0.6312 0.8975 0.1257; 0.6914 0.6318 0.8176; 0.5754 0.6844 0.5852; 0.6769 0.6509 0.3321; 0.5700 0.6606 0.0674; 0.6143 0.3958 0.8716; 0.6570 0.3858 0.6395; 0.6287 0.3812 0.3652; 0.6300 0.3948 0.1220; 0.6758 0.1527 0.8264; 0.5631 0.1695 0.5673; 0.6778 0.1508 0.3240; 0.5582 0.1626 0.0681; 0.3640 0.8566 0.8761; 0.3822 0.8595 0.6266; 0.3659 0.8542 0.3764; 0.3871 0.8553 0.1235; 0.4355 0.5929 0.8196; 0.3050 0.6010 0.5830; 0.4262 0.5954 0.2957; 0.3139 0.5861 0.0618; 0.3675 0.3568 0.8769; 0.3755 0.3454 0.6320; 0.3625 0.3493 0.3674; 0.3814 0.3549 0.1239; 0.4306 0.0878 0.8191; 0.3152 0.0875 0.5681; 0.4338 0.0868 0.3186; 0.3133 0.0873 0.0695; 0.1252 0.8794 0.8623; 0.1296 0.8935 0.6216; 0.1136 0.8945 0.3738; 0.1452 0.8777 0.1328; 0.1729 0.6466 0.8247; 0.0574 0.6616 0.5669; 0.1781 0.6557 0.3243; 0.0599 0.6608 0.0678; 0.1121 0.3871 0.8764; 0.1342 0.3958 0.6247; 0.1171 0.3944 0.3779; 0.1315 0.4076 0.1257; 0.1773 0.1513 0.8285; 0.0686 0.1603 0.5687; 0.1828 0.1567 0.3227; 0.0746 0.1813 0.0827"}}, "notes_on_the_results": {"doubts": ["In every method the tetragonal cell has distorted with the cell's own period, and only 38 to 48% of the Hf and Zr that could have eight bonds keep them. That can halve its permittivity."]}, "run_times": ["one phase's search with PET-MAD, and its r²SCAN+rVV10 relaxations in our DFT code, 6 runs (96 atoms): 294 to 940 s each on 4 vCPUs (AMD EPYC).", "r²SCAN+rVV10 relaxations and responses to fields and strains, for 3 phases, in our DFT code (96 atoms): 13,388 s on 8 vCPUs (AMD EPYC 9755).", "the phases relaxed again in r²SCAN, in our DFT code, with steps from PET-MAD (96 atoms): 312 s on 8 vCPUs (AMD EPYC).", "r²SCAN relaxations and responses to fields and strains, for 3 phases, in our DFT code (96 atoms): 2,886 s on 16 vCPUs (AMD EPYC).", "the phases relaxed again in PBEsol, in our DFT code, with steps from PET-MAD (96 atoms): 162 s on 8 vCPUs (Intel Xeon).", "PBEsol relaxations and responses to fields and strains, for 3 phases, in our DFT code (96 atoms): 1,607 s on 16 vCPUs (AMD EPYC).", "the phases relaxed again in LDA, in our DFT code, with steps from PET-MAD (96 atoms): 327 s on 8 vCPUs (AMD EPYC).", "LDA relaxations and responses to fields and strains, for 3 phases, in our DFT code (96 atoms): 2,503 s on 16 vCPUs (Intel Xeon).", "HSE06 relaxations and responses to fields and strains, for 3 phases, in our DFT code (96 atoms): 23,470 s on 16 vCPUs (AMD EPYC)."]}